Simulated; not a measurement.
{"formula": "Ca5SnS6", "space_group": "C2/m", "property": "Bader charges", "method": {"name": "r²SCAN, with Bader's analysis of the density", "program": "our DFT code", "known_error": "In our tests on over 100 crystals, our DFT code's and VASP's mean charges of an element differed by 0.01 e in the median, and by about 0.3 e at most, in perchlorates, where our DFT code's match a calculation with all the electrons."}, "notes": ["A Bader charge is not an oxidation state: in a salt it's usually smaller, and in an alloy it also counts how the atoms share the space.", "Our own script averages the atoms' charges, and gives any maximum of the density on a bond between two like atoms of a non-metal or metalloid to those atoms.", "The values leave out spin–orbit coupling.", "The remaining notes are on the crystal's structure and ground state.", "The gap in r²SCAN is typically 20 to 30% too narrow, by our tests."], "structure": {"cell": {"a": 7.02, "b": 12.158, "c": 7.015, "beta": 109.49}, "sites": [["Ca", "2a", 0, 0, 0], ["Ca", "4g", 0, 0.3351, 0], ["Ca", "4h", 0, 0.1672, 0.5], ["Sn", "2d", 0, 0.5, 0.5], ["S", "4i", 0.2454, 0, 0.7534], ["S", "8j", 0.2462, 0.1694, 0.247]], "relaxed_in": "r²SCAN", "starting_structure": "a calculated one from the Alexandria database"}, "values": {"mean_charges_e": {"Ca": 1.52, "Sn": 1.07, "S": -1.45}, "mean_basin_volumes_Å3": {"Ca": 13.4, "Sn": 22.1, "S": 32.2}}, "ground_state": {"method": "r²SCAN", "program": "our DFT code", "energy_above_hull_meV_per_atom": 33, "magnetic_order": "none"}, "run_times": {"this_property": ["Our DFT code, r²SCAN single point with Bader charges (12 atoms, 135 k-points): 20 s on 4 vCPUs (AMD EPYC)."]}}